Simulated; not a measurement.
{"property": "migration barrier of a dopant or an impurity", "host": "Nb", "host_structure": "bcc", "guest": "Ta", "defect": "Ta on a site of Nb, paired with a vacancy of Nb", "definition": "The highest point of the lowest path that was found on which the guest can travel without end in at least one direction, counted from the defect's lowest form (a form is a relaxed local minimum). As for diffusion in equilibrium, the path needn't pass through that form, though a guest that starts there has to get out of it first. Only paths on which the vacancy stays within 4.7 Å of the guest's site count, so the path has any way that the vacancy needs round the guest as well as their exchange. It leaves out the energy to form the vacancy.", "method": "Plane-wave PAW DFT in our DFT code, on the host's r²SCAN lattice, with the supercell fixed and all atoms free. Forms were relaxed from many starts and joined by climbing-image elastic bands, in r²SCAN at 420 eV, in 128 sites with 2×2×2 k-points. In all it took 8 relaxations and 9 bands in r²SCAN. r²SCAN's barrier is from single points on the deciding structures, at 520 eV with 4×4×4 k-points. It has no spin polarisation. There is no zero-point, thermal, spin–orbit or added dispersion term.", "known_errors": "r²SCAN missed 10 measured activation energies of solutes in Cu and Al by 0.23 eV on average (at worst 0.56 too low). No other host was checked. The search can miss a lower form or path. A second one, with other random starts and twice the effort, moved 3 of 97 barriers by over 0.1 eV. VASP, on the same structures, came within 0.02 eV of 18 r²SCAN barriers of closed-shell defects in hosts with a gap, on average, and 0.11 at worst.", "migration_barrier_eV": {"r2SCAN": 0.57}, "r2SCAN_barrier_is_for_travel": "in all three dimensions", "highest_hop_in_which_the_guest_moves": {"top_over_the_lowest_form_eV": {"r2SCAN": 0.57}, "top_over_its_own_lower_end_in_r2SCAN_as_relaxed_eV": 0.64}, "diffusion_by_thermal_vacancies": {"about": "The activation energy is the formation energy, less the binding (positive if they attract), plus the migration barrier, all in r²SCAN.", "r2SCAN_vacancy_formation_eV": 2.82, "r2SCAN_binding_of_the_lowest_pair_eV": 0.01, "r2SCAN_activation_energy_eV": 3.39}, "directions": {"about": "These are r²SCAN's as relaxed, and those by extent count from form A. Directions and planes are in the conventional cell, and stand for their equivalents, which together may span more dimensions than one path does. All but the lowest had a lighter search, and so are upper bounds.", "r2SCAN_barriers_by_extent_of_travel_eV": {"in all three dimensions": 0.65}}, "path": {"about": "Structures and energies here are r²SCAN's as relaxed, before the final single points, and energies count from form A. A letter stands for all of a form's copies by symmetry, and a hop may be taken either way. Up to five of the lowest forms are listed, with those on the path. Other atoms than those named may lie well off their sites.", "forms": {"A": {"r2SCAN_energy_eV": 0.0, "is": "Ta on a site of Nb, with a site of Nb empty 4.7 Å from its own. Nearest to the guest are 8 Nb at 2.86 to 2.89 Å and 6 Nb at 3.26 to 3.31 Å."}, "B": {"r2SCAN_energy_eV": 0.01, "is": "Ta on a site of Nb, with a site of Nb empty 3.3 Å from its own. Nearest to the guest are 8 Nb at 2.82 to 2.88 Å and 5 Nb at 3.18 to 3.26 Å."}, "C": {"r2SCAN_energy_eV": 0.01, "is": "Ta on a site of Nb, with a site of Nb empty 2.9 Å from its own. Nearest to the guest are 10 Nb at 2.88 to 3.10 Å and 3 Nb at 3.34 Å."}}, "hops": [{"hop": 1, "between": ["C", "A"], "largest_moves": "Nb by 2.6 Å", "r2SCAN_energies_along_it_eV": [0.01, 0.05, 0.28, 0.49, 0.34, 0.1, 0.02, 0.0]}, {"hop": 2, "between": ["C", "C"], "largest_moves": "Ta by 2.6 Å", "r2SCAN_energies_along_it_eV": [0.01, 0.04, 0.34, 0.65, 0.43, 0.13, 0.04, 0.01], "is_the_highest": true}], "a_sequence_of_hops_that_repeats": [1, 2, 1], "at_the_highest_saddle": "Nearest to the guest are 6 Nb at 2.84 Å and at least 6 Nb at 3.48 Å."}, "r2SCAN_as_relaxed_by_sites_in_the_supercell_eV": {"128": 0.65}, "structures": {"about": "The cells are the host's r²SCAN ones. The atoms are those within 4.5 Å of the guest, in Å from it, as r²SCAN relaxed them. The saddle needn't lie beside the lowest form.", "space_group": "Im-3m (229)", "conventional_cell_ang": [[3.303, 0.0, 0.0], [0.0, 3.303, 0.0], [0.0, 0.0, 3.303]], "supercell_ang": [[0.0, 13.213, 0.0], [13.213, 0.0, 0.0], [0.0, 0.0, -13.213]], "lowest_form": ["Ta 0.00 0.00 0.00", "Nb 1.62 -1.66 1.67", "Nb -1.66 1.63 -1.67", "Nb 1.62 -1.66 -1.67", "Nb -1.66 1.63 1.67", "Nb 1.72 1.72 1.56", "Nb 1.72 1.71 -1.56", "Nb -1.68 -1.68 -1.65", "Nb -1.68 -1.67 1.65", "Nb 3.26 -0.12 -0.01", "Nb -0.12 3.26 0.00", "Nb -0.02 -0.01 3.27", "Nb -0.01 -0.01 -3.27", "Nb -3.31 -0.01 0.00", "Nb -0.02 -3.31 0.00"], "highest_saddle": ["Ta 0.00 0.00 0.00", "Nb -0.86 -0.86 -2.57", "Nb -2.57 0.86 -0.86", "Nb 2.57 -0.86 0.86", "Nb 0.86 0.86 2.57", "Nb -0.86 2.57 0.86", "Nb 0.86 -2.57 -0.86", "Nb -2.37 -2.37 -0.90", "Nb -0.90 2.37 -2.37", "Nb -2.37 0.90 2.37", "Nb 2.37 2.37 0.90", "Nb 0.90 -2.37 2.37", "Nb 2.37 -0.90 -2.37", "Nb 2.28 2.28 -2.28", "Nb -2.28 -2.28 2.28", "Nb -4.10 -0.74 0.74", "Nb 0.74 0.74 -4.10", "Nb 0.74 4.10 -0.74", "Nb -0.74 -4.10 0.74", "Nb 4.10 0.74 -0.74", "Nb -0.74 -0.74 4.10"]}, "warnings_in_any_run_including_those_set_aside": {"cutoff_below_recommended": "The cutoff of 420 eV is below the recommended 500 eV."}, "run_times": ["a stretch of the search, which is many r²SCAN relaxations and elastic bands, in our DFT code, 2 runs (127 atoms): 847 to 6,519 s each on 32 vCPUs (AMD EPYC).", "r²SCAN single point, at the higher cutoff and on the finer mesh, in our DFT code, 3 runs (127 atoms): 458 to 522 s each on 16 vCPUs (AMD EPYC).", "r²SCAN relaxation and single point of a cell without the pair, in our DFT code, 3 runs (127 to 128 atoms): 572 to 768 s each on 16 vCPUs (AMD EPYC)."]}